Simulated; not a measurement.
{"formula": "Cs4Li2BiSb", "space_group": "P-6m2", "property": "band gap", "method": {"name": "HSE06, without phonons or spin–orbit coupling, but for the values that name the coupling", "program": "dft", "known_error": "In our tests on 56 compounds of Tl, Pb or Bi, HSE06 without spin–orbit coupling missed the measured gap by 0.5 eV on average, and was usually too wide."}, "notes": ["The change that spin–orbit coupling makes to the gap is from HSE06 made self-consistent with it.", "The gap with the coupling is the one to compare with measurement.", "In our tests on 16 gaps under 4 eV, HSE06 with the coupling was 0.2 eV narrower than measured on average, and it can be 1 eV narrower in an ionic crystal.", "The remaining notes are on the crystal's structure and ground state.", "The ground state's two gaps alone don't show whether spin–orbit coupling has inverted the bands."], "caution": "Some of these results are doubtful; see the notes after them.", "values": {"band_gap_eV": 1.01, "gap_type": "direct", "valence_top_at": "Γ", "conduction_bottom_at": "Γ", "least_direct_gap_eV": 1.01, "band_gap_with_spin_orbit_eV": 0.55, "least_direct_gap_with_spin_orbit_eV": 0.55}, "structure": {"cell": {"a": 5.469, "c": 13.105}, "sites": [["Cs", "2g", 0, 0, 0.3401], ["Cs", "2h", "1/3", "2/3", 0.1641], ["Li", "1e", "2/3", "1/3", 0], ["Li", "1f", "2/3", "1/3", 0.5], ["Bi", "1a", 0, 0, 0], ["Sb", "1d", "1/3", "2/3", 0.5]], "relaxed_in": "r²SCAN+rVV10", "starting_structure": "a calculated one from the Open Quantum Materials Database"}, "ground_state": {"method": "r²SCAN+rVV10", "program": "dft", "energy_above_hull_meV_per_atom": 85, "band_gap_eV": 0.81, "band_gap_with_spin_orbit_eV": 0.44, "magnetic_order": "none"}, "notes_on_the_results": {"notes": ["In so narrow a gap the coupling may have inverted the bands, which this calculation doesn't check."]}, "run_times": {"this_property": ["HSE06 single point with band energies, 3 runs (8 atoms): from 17 s (18 k-points, bands at 2 k-points) to 22 s (32 k-points, bands at 2 k-points) on 16 vCPUs (Intel Xeon), summing to 60 s.", "HSE06+SOC single point (8 atoms, 32 k-points): 86 s on 16 vCPUs (Intel Xeon).", "Together these used 39 vCPU-minutes."]}}